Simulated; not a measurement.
{"formula": "LiH", "space_group": "Fm-3m", "property": "the elastic constants, and the bulk, shear and Young's moduli", "method": {"name": "small strains, starting from the crystal as relaxed in revPBE", "program": "our DFT code", "run_in": "revPBE", "as_run": ["Our DFT code strained the relaxed crystal, in revPBE."], "in_general": "The cell is strained slightly along each independent direction, its atoms are relaxed, and the elastic constants are read from the stresses, in the ground state's own method and magnetic order. The moduli are Hill's means for a dense polycrystal at 0 K. They say how a perfect crystal gives at first, and nothing of when it yields or breaks. Our DFT code, VASP or ABINIT gives the forces and stresses, and our own scripts fit the constants to them. Outside our DFT code they also relax the atoms, and they correct VASP's stress for its cutoff."}, "notes": ["Our DFT code strained the relaxed crystal, in revPBE."], "values": {"bulk_modulus_in_GPa": 34, "shear_modulus_in_GPa": 39, "Young's_modulus_in_GPa": 85}, "structure": {"cell": {"a": 4.062}, "sites": [["Li", "4a", 0, 0, 0], ["H", "4b", 0.5, 0.5, 0.5]], "relaxed_in": "revPBE", "starting_structure": "a measured one, of the deuterated compound, from the Crystallography Open Database"}, "notes_on_the_results": {"notes": ["Elastic constants in GPa (atoms relaxed under strains of about 1%): C₁₁ = 74.4, C₁₂ = 13.2, C₄₄ = 46.6.", "A polycrystal, by Hill's mean: bulk modulus 33.6 GPa, shear modulus 39.4 GPa, Young's modulus 85.0 GPa, Poisson's ratio 0.08."]}, "run_times": {"this_calculation": ["Our DFT code, revPBE relaxation in a fixed cell for the elastic constants, 2 runs (2 atoms, 10×10×10 k-mesh, 1 step): 1 s each on 4 vCPUs (Intel Xeon)."]}}